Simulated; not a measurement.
{"formula": "Y5Os4Ge10", "space_group": "P4/mbm", "property": "Bader charges", "method": {"name": "r²SCAN, with Bader's analysis of the density", "program": "our DFT code", "known_error": "In our tests on over 100 crystals, our DFT code's and VASP's mean charges of an element differed by 0.01 e in the median, and by about 0.3 e at most, in perchlorates, where our DFT code's match a calculation with all the electrons."}, "notes": ["Sites are numbered by element in the order of the structure's list, and are given only where an element's atoms differ by 0.05 e or more.", "A Bader charge is not an oxidation state: in a salt it's usually smaller, and in an alloy it also counts how the atoms share the space.", "Our own script averages the atoms' charges, and gives any maximum of the density on a bond between two like atoms of a non-metal or metalloid to those atoms.", "Electrons between the atoms, as in an electride, count as an atom's unless the density has a maximum there.", "The values leave out spin–orbit coupling."], "structure": {"cell": {"a": 13.039, "c": 4.313}, "sites": [["Y", "2a", 0, 0, 0], ["Y", "4h", 0.1171, 0.6171, 0.5], ["Y", "4h", 0.3269, 0.8269, 0.5], ["Os", "8i", 0.0191, 0.2463, 0], ["Ge", "4g", 0.4318, 0.9318, 0], ["Ge", "8i", 0.1639, 0.8004, 0], ["Ge", "8j", 0.0079, 0.1592, 0.5]], "relaxed_in": "r²SCAN", "starting_structure": "a calculated one from the Materials Project"}, "values": {"mean_charges_e": {"Y": 1.71, "Os": -1.17, "Ge": -0.39}, "charges_of_unlike_sites_e": {"Y1": 1.71, "Y2": 1.75, "Y3": 1.67, "Ge1": -0.7, "Ge2": -0.4, "Ge3": -0.21}, "mean_basin_volumes_Å3": {"Y": 15.3, "Os": 22.8, "Ge": 19.9}}, "ground_state": {"method": "r²SCAN", "program": "our DFT code", "energy_above_hull_meV_per_atom": 7, "magnetic_order": "none"}, "run_times": {"this_property": ["Our DFT code, r²SCAN single point with Bader charges (38 atoms, 126 k-points): 79 s on 16 vCPUs (Intel Xeon)."]}}